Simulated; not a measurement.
{"formula": "Ba2H3Br", "space_group": "P-3m1", "property": "Seebeck coefficient against doping and temperature", "of": {"carriers": "holes"}, "method": {"name": "Boltzmann equation at a constant relaxation time, on r²SCAN's bands with spin–orbit coupling", "program": "The DFT code and BoltzTraP2 26.3.1", "known_error": "In our only tests with gaps over 1 eV in r²SCAN, on three oxides and TiCoSb, whose gaps reach 2.2 eV, it fell short of all 14 measured coefficients, typically by a third."}, "notes": ["BoltzTraP2 interpolated the bands from 184 k-points that symmetry leaves distinct, and misses further points near the edges by about 1 meV.", "Each mass is that of one parabolic band with as many holes and the same conductivity or Seebeck coefficient.", "While one sign of carrier conducts, the coefficient depends on how the relaxation time changes with energy, and not on its length. The second set of values has scattering in proportion to the density of states, which in doped crystals missed measurements by more, nearly always falling short, and sometimes had the wrong sign.", "The highest power factor is sought among the dopings of 10¹⁷ to 10²¹ per cm³ that give the coefficient the carriers' own sign, and leave the Fermi level within 0.5 eV of the gap.", "Doping only moves the Fermi level in the static crystal's bands, which is crude at 10²¹ per cm³. Phonon drag and polarons are left out, and whether the crystal can be so doped or so heated isn't calculated.", "The remaining notes are on the crystal's structure and ground state.", "The gap in r²SCAN is typically 20 to 30% too narrow, by our tests."], "caution": "Some of these results are doubtful; see the notes after them.", "structure": {"cell": {"a": 4.457, "c": 7.623}, "sites": [["Ba", "2d", "1/3", "2/3", 0.1967], ["H", "1a", 0, 0, 0], ["H", "2d", "1/3", "2/3", 0.8481], ["Br", "1b", 0, 0, 0.5]], "relaxed_in": "r²SCAN", "starting_structure": "a measured one from the Crystallography Open Database"}, "values": {"net_doping_per_cm3": [1e+18, 1e+19, 1e+20, 1e+21], "seebeck_coefficient_microvolt_per_K": {"300 K": [490, 293, 108, 13], "600 K": [557, 359, 165, 26], "900 K": [595, 396, 200, 40]}, "seebeck_coefficient_with_scattering_by_density_of_states_microvolt_per_K": {"300 K": [452, 261, 98, 6], "600 K": [538, 341, 151, 12], "900 K": [577, 379, 184, 21]}, "seebeck_coefficient_by_axis_microvolt_per_K": {"a": {"300 K": [490, 293, 108, 13], "600 K": [558, 360, 165, 26], "900 K": [595, 396, 200, 40]}, "c": {"300 K": [391, 192, -19, 55], "600 K": [442, 242, 28, 100], "900 K": [481, 282, 83, 130]}}, "conductivity_over_relaxation_time_1e18_per_ohm_m_s": {"300 K": [0.058, 0.57, 5.4, 37], "600 K": [0.054, 0.53, 5.2, 36], "900 K": [0.05, 0.5, 4.9, 36]}, "conductivity_over_relaxation_time_by_axis_1e18_per_ohm_m_s": {"a": {"300 K": [0.086, 0.85, 8.1, 55], "600 K": [0.08, 0.8, 7.7, 55], "900 K": [0.076, 0.75, 7.3, 54]}, "c": {"300 K": [0.00088, 0.0077, 0.024, 0.056], "600 K": [0.00035, 0.0032, 0.015, 0.059], "900 K": [0.00019, 0.0018, 0.011, 0.065]}}, "fermi_level_below_the_valence_band_top_eV": {"300 K": [-0.08, -0.02, 0.07, 0.47], "600 K": [-0.22, -0.1, 0.05, 0.46], "900 K": [-0.37, -0.19, 0.01, 0.46]}, "conductivity_mass_in_electron_masses": {"300 K": [0.49, 0.49, 0.52, 0.76], "600 K": [0.53, 0.53, 0.55, 0.77], "900 K": [0.56, 0.56, 0.58, 0.79]}, "seebeck_mass_in_electron_masses": {"300 K": [0.97, 0.96, 0.85, 0.43], "600 K": [0.82, 0.81, 0.76, 0.44], "900 K": [0.73, 0.73, 0.69, 0.45]}, "highest_power_factor_over_relaxation_time_1e10_W_per_m_K2_s": {"300 K": 7.2, "600 K": 14, "900 K": 20}, "doping_at_that_power_factor_per_cm3": {"300 K": 5e+19, "600 K": 9e+19, "900 K": 1e+20}, "seebeck_coefficient_at_that_power_factor_microvolt_per_K": {"300 K": 161, "600 K": 171, "900 K": 171}, "gap_of_these_bands_eV": 2.65}, "ground_state": {"method": "r²SCAN", "program": "dft", "energy_above_hull_meV_per_atom": 0, "magnetic_order": "none"}, "notes_on_the_results": {"notes": ["The bands have a gap of 2.65 eV, against a gap of 2.65 eV without spin–orbit coupling.", "Within 0.3 eV of their top, the valence bands have maxima at A (one valley). Valleys with a barrier of under 15 meV between them count as one.", "The values without an axis are for grains of all orientations side by side. It can conduct under 5% as well along c as it does at best, so the coefficient there is of little use."]}, "run_times": {"this_property": ["r²SCAN+SOC single point with band energies, 3 runs (6 atoms, 75 k-points): from 5 s (bands at 44 k-points) to 9 s (bands at 123 k-points) on 16 vCPUs (AMD EPYC), summing to 20 s.", "BoltzTraP2, band interpolation and Boltzmann transport (6 atoms, 6 bands, 184 irreducible k-points): 6 s on 4 vCPUs (AMD EPYC).", "BoltzTraP2, band interpolation and search for valleys (6 atoms, 6 bands, 184 irreducible k-points): 4 s on 4 vCPUs (AMD EPYC).", "Together these used 6.0 vCPU-minutes."]}}